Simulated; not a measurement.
{"formula": "CsBiSeS", "space_group": "R3m", "property": "effective masses", "method": {"name": "r²SCAN+rVV10 without spin–orbit coupling or phonons, as the bare bands' conductivity masses, averaged over each edge's carriers at 300 K", "program": "The DFT code and BoltzTraP2 26.3.1", "known_error": "Without spin–orbit coupling, masses in compounds of Tl, Pb, Bi, Po or At can be far off, and in our tests on two lead chalcogenides were about four times the measured ones or more."}, "notes": ["A carrier's mass is the harmonic mean over directions.", "The distance to the next band is the least at one k-point, among the states within 0.1 eV of the edge.", "Spin–orbit coupling on its heavy atoms can change the masses markedly.", "Coordinates of k are in the reciprocal axes of the conventional cell.", "The remaining notes are on the crystal's structure and ground state.", "Without spin–orbit coupling, the gap in r²SCAN+rVV10 of a compound of Pb, Bi or Po can be far wider than the real one, as it is in PbTe and Bi₂Te₃.", "With spin–orbit coupling a gap in r²SCAN+rVV10 is usually too narrow, so it needn't be nearer the real one than the gap without."], "structure": {"cell": {"a": 4.21, "c": 24.851}, "sites": [["Cs", "3a", 0, 0, 0], ["Bi", "3a", 0, 0, 0.1622], ["Se", "3a", 0, 0, 0.5625], ["S", "3a", 0, 0, 0.7671]], "relaxed_in": "r²SCAN+rVV10", "starting_structure": "a calculated one from the Alexandria database"}, "values": {"electron_mass_mₑ": 0.24, "electron_masses_by_direction_mₑ": {"in the ab plane": 0.17, "along c": 1.0}, "electron_density_of_states_mass_mₑ": 0.29, "effective_density_of_conduction_states_at_300_K_per_cm3": 4e+18, "conduction_bottom_at": "zone-boundary point k = (0, 0, 1.5)", "distance_to_the_next_conduction_band_eV": 1.43, "hole_mass_mₑ": 1.7, "hole_masses_by_direction_mₑ": {"in the ab plane": 1.3, "along c": 4.9}, "hole_density_of_states_mass_mₑ": 7.0, "effective_density_of_valence_states_at_300_K_per_cm3": 4.6e+20, "valence_top_at": "near k = (0.29, 0.36, 1)", "distance_to_the_next_valence_band_eV": 0.62}, "ground_state": {"method": "r²SCAN+rVV10", "program": "dft", "energy_above_hull_meV_per_atom": 15, "magnetic_order": "none"}, "run_times": {"this_property": ["r²SCAN+rVV10 single point with band energies, 5 runs (4 atoms, 100 k-points): from 7 s (bands at 1 k-point) to 27 s (bands at 282 k-points) on 4 vCPUs (Intel Xeon), summing to 80 s.", "r²SCAN+rVV10 single point with band energies, 2 runs (4 atoms, 100 k-points, bands at 320 k-points): 6 to 12 s each on 16 vCPUs (Intel Xeon).", "BoltzTraP2, band interpolation and Boltzmann transport (4 atoms, 2 bands, 649 irreducible k-points): 34 s on 4 vCPUs (AMD EPYC).", "Together these used 12 vCPU-minutes."]}}